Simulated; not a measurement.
{"formula": "Cs", "space_group": "Fm-3m", "property": "relaxed structure and ground state", "method": {"name": "LDA", "program": "dft", "in_general": "The crystal is relaxed with density functional theory in a plane-wave PAW code, using LDA, the local density approximation, with spin. DFT starts from a learned potential's guess (PET-MAD or PET-OMat) where that lies near the starting structure, and from the starting structure too where the guess goes far. A few collinear magnetic orders are tried wherever a moment survives, and the relaxation keeps the starting symmetry unless such an order lowers it. All this is at 0 K, for perfectly ordered crystals, without zero-point energy, spin–orbit coupling, a Hubbard U or long-range dispersion forces."}, "structure": {"cell": {"a": 7.278}, "sites": [["Cs", "4a", 0, 0, 0]], "relaxed_in": "LDA", "starting_structure": "a calculated one from the Materials Project", "before_relaxation": {"space_group": "Fm-3m", "cell": {"a": 7.897}, "sites": [["Cs", "4a", 0, 0, 0]]}}, "values": {"volume_Å3_per_atom": 96.37, "density_g_per_cm3": 2.29, "formation_energy_eV_per_atom": 0.001, "band_gap_eV": 0.0, "magnetic_order": "none"}, "notes_on_the_results": {"notes": ["Relaxed Cs: space group Fm-3m, 1 atom in the primitive cell, 96.37 Å³ per atom, 2.29 g/cm³", "Neighbours: Cs has 12 Cs at 5.15 Å [cuboctahedron].", "Formation energy: 0.001 eV per atom, from bcc Cs (space group Im-3m).", "Magnetism: no moments survive from a start with parallel spins.", "Band gap (LDA): none, so it is a metal. The density of states at the Fermi level, averaged over about 0.1 eV, is 1.29 per eV per atom."]}, "run_times": {"this_calculation": ["LDA single point (1 atom, 5×5×5 k-mesh, spin-polarised): 1 s on 4 vCPUs (AMD EPYC).", "LDA relaxation, 2 runs (1 atom): 4 s (13×13×13 k-mesh, 4 steps) and 5 s (9×9×9 k-mesh, 6 steps) on 4 vCPUs (AMD EPYC).", "LDA single point with band energies (1 atom, 8×8×8 k-mesh, bands at 96 k-points): 2 s on 4 vCPUs (AMD EPYC).", "Together these used 48 vCPU-seconds."]}}